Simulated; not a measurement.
{"fragment": "H2", "formula": "H2", "covered_by": "(EtCp)*, 4 in the cell, or 2.2 a nm²", "abbreviations": {"EtCp": "ethylcyclopentadienyl, C7H9"}, "face": "Rh(211)", "about": "Part of a network of reactions for the thermal atomic layer deposition of Rh on itself. The slab was cut from the crystal at rev-vdW-DF2's lattice (a = 3.811 Å), and is 8.4 Å thick, with its lowest 50% of atoms held. It has (111) terraces three atoms wide, between (100) steps. In rev-vdW-DF2's tests of this slab with Cl, CO and an adatom, a finer k-mesh than the energies' moved an energy of adsorption by up to 0.02 eV (1.3%), a wider cell (where the site was the same) by 0.006 eV (0.4%), and more held layers by 0.03 eV (1.7%), where the percentages are of those energies' mean size. The clean slab has no moment in rev-vdW-DF2, but r²SCAN+rVV10 has a magnetic state that is 2 meV an atom lower, which isn't used.", "method": "Plane-wave PAW DFT in our DFT code. rev-vdW-DF2 made the structures and vibrations, from starts that learned potentials proposed, and r²SCAN+rVV10, optB88-vdW and RPBE are single points on those structures. optB88-vdW is close kin to rev-vdW-DF2, so their agreement shows little. RPBE has no dispersion, so it binds large fragments too weakly, to the slab and to each other. A star marks what is adsorbed. Energies are electronic, with no zero-point energy unless they say so. PET-MAD ran with D3 dispersion. The slab is Rh120, with its lowest 60 atoms held, in a cell of 1.78 nm² by 27.5 Å, with a dipole correction. Its k-mesh is 2×2 shifted for structures and 2×2 shifted for energies, which are extrapolated from a Gaussian smearing of 0.2 eV. Each energy had a search for lower electronic states. rev-vdW-DF2's also tested for a magnet, and the other methods have spin only where it found one. In a bond or a structure the slab's atoms are marked (s) and the layer's (l), and z is from the slab's highest atom under the layer alone. Atoms count as bonded within 1.22 times the sum of their covalent radii plus 0.1 Å, and hollows of different stacking aren't told apart. Wavenumbers are with the slab held still, so by the reduced mass the stretch of a bond to one of its atoms is too low, by up to about half where that atom is much the lighter. The layer is held still too, so the stretch of a heavy atom's bond to one of its light atoms can be several times too low. The layer's copies are spectators, and whatever the equation names is added to them. Every structure has that same count, which stay whole on the slab but are arranged anew, and its energy is taken against the layer alone, as its own search arranged it, which needn't be the lowest way. What is added can squeeze the spectators into the rest of a small cell, which can cost more than on a wide face at this coverage. Only a metal atom that is added, bare or in a complex, may bond to spectators, and not if one of its ligands is their like. Any other bond to one counts as another species, and so as another step. Whether such a layer would form, or last at a process's temperature, isn't tested here.", "the_layer_alone_in_rev-vdW-DF2": {"copies_by_their_bonds": {"C to 1 Rh (×5)": 4}}, "known_errors": ["Against 9 binding energies of H, O and small molecules on Ru, Rh and Ir, derived from measurements, the mean absolute error was 0.33 eV (29% of the mean size) in rev-vdW-DF2, 0.49 (43%) in r²SCAN+rVV10, 0.33 (29%) in optB88-vdW and 0.29 (25%) in RPBE. In rev-vdW-DF2, all of them were too strong. RPBE's error is mostly that of NH₃ and two alkanes, which it binds too weakly or not at all. In rev-vdW-DF2, 7 differences between them of over 0.2 eV (0.61 on average) were 25% off, and 100% had the right sign. So rev-vdW-DF2 missed our pass mark (0.2 eV and 25%, with differences under 50% off and 85% right in sign). Trends between faces are barely tested. No measured case had a halogen, a precursor or a large ligand, or was on Mo or a compound.", "That check is of clean faces. Among spectators only two values were checked, water's binding among O on Ru and CO's barrier to burning among O on Rh (with 0.44 of a layer, against the measured 0.5), and the mean absolute error was 0.18 eV (20% of the mean size) in rev-vdW-DF2, 0.33 (37%) in r²SCAN+rVV10, 0.18 (21%) in optB88-vdW and 0.27 (30%) in RPBE. These are too few for a pass.", "A lower arrangement may exist. A fragment that is no step's reactant has seldom had such a start.", "Of 161 random states and tops on covered faces, a search twice as long from another seed found one lower by over 0.1 eV for 29 (18%), by 1.12 eV at most, and only a higher one for 25. It found one for 1 of the 2 that had none.", "In 14 random cases with no spin in the narrower cells, VASP's r²SCAN+rVV10 gave the saddles' heights over their two ends within 0.008 eV of this program's on average (1.0% of their mean size), and 0.04 eV at worst."], "search": "The learned potential PET-MAD relaxed 56 starts, and then 48 changes to the lowest. The starts brought the free molecule down onto the layer or into a hole in it, or took its poses from the clean face, so a lower form may lie behind a barrier. Some were set aside, as it broke up (24 starts). Another learned potential relaxed the lowest again. DFT relaxed 5 of the proposed structures.", "reaction": "H2(g) → H2*", "its_energy_eV": {"covered": {"rev-vdW-DF2": -0.11, "r²SCAN+rVV10": -0.12, "optB88-vdW": -0.14, "RPBE": 0.08, "range": "0.22 eV, 196% of their mean size (0.03 eV without RPBE)", "signs": "differ, but only by RPBE's"}, "clean": {"rev-vdW-DF2": -0.59, "r²SCAN+rVV10": -0.75, "optB88-vdW": -0.52, "RPBE": -0.38}}, "rise_from_the_clean_face_eV": {"rev-vdW-DF2": 0.47, "r²SCAN+rVV10": 0.63, "optB88-vdW": 0.38, "RPBE": 0.46, "range": "0.25 eV, 52% of their mean size (0.25 eV without RPBE)", "signs": "agree"}, "entrance": "PET-MAD pressed the molecule through the layer onto the slab and lifted it off in several ways, and DFT relaxed only the highest point of the lowest one or two, with the height of its centre held and springs that keep its bonds from stretching far, which can raise it. A point whose layer then moved by over 0.8 Å is passed over, so the easiest way in may be lower. It lay 6.4 Å from the slab, and at -0.02 eV against the free molecule in rev-vdW-DF2. So no clear barrier over the gas was seen, but the potential may hide one further in. The layer moved by up to 0.6 Å in that relaxation, so a point further in may lie higher.", "in_rev-vdW-DF2": {"bonded": "it lies clear of the slab", "bonded_on_the_clean_face": "H to 1 Rh (×2)", "bonds_to_the_slab_Å": "none, and the nearest contact is 3.40 Å", "own_bonds_Å": {"H1–H2": 0.76}, "bader_charge_e": -0.02, "bader_charges_e": {"H1": 0.02, "H2": -0.03}, "work_function_eV": {"the_layer_alone": 3.75, "with_it": 3.75}, "wavenumbers_cm-1": "75 120 293 297 363 4190", "to_the_nearest_spectators_Å": ["H1–H(l) 2.41", "H1–H(l) 2.44", "H2–H(l) 2.98"], "structure_Å": "H1 0.00 0.00 2.09; H2 0.09 0.12 2.83; H(l) -0.36 -2.36 2.38; H(l) -0.08 2.39 1.60; H(l) -2.40 1.75 2.61"}, "notes": ["Some of the clean face's values are from a cell of another width.", "H2* is bound differently on the clean face (H to 1 Rh (×2)), so the two faces' values are of unlike states."], "doubts": ["Some of these results are doubtful; see the notes after them."], "notes_on_the_results": {"doubts": ["On PET-MAD 24 of 56 starts of H2* broke up, so it may split where it reaches the slab, as most of those starts put it in a ready hole in the layer. Its state is only the lowest that stayed whole.", "On PET-MAD 13 of 40 starts of H2* on the clean face broke up, so it may split as it lands. Its state is only the lowest that stayed whole."]}, "run_times": ["a search for a fragment's layers with the learned potential PET-MAD (280 atoms): 9,642 s on 16 vCPUs (AMD EPYC).", "anneals by molecular dynamics, and relaxations with a learned potential, and not DFT (184 atoms): 124 s on one shared H100.", "relaxations with a learned potential, and not DFT, 2 runs (184 to 186 atoms): 1 to 2 s each on one shared H100.", "rev-vdW-DF2 relaxation of a slab in our DFT code, 10 runs (184 to 186 atoms): 559 to 1,308 s each on 16 vCPUs (AMD EPYC, Intel Xeon).", "rev-vdW-DF2 single point on a slab in our DFT code, with a search for lower electronic states, 6 runs (184 to 186 atoms): 382 to 629 s each on 16 vCPUs (AMD EPYC, Intel Xeon).", "a search for a fragment's poses with the learned potential PET-MAD (122 atoms): 992 s on 16 vCPUs (Intel Xeon).", "a search for a fragment's poses among spectators with the learned potential PET-MAD (186 atoms): 1,940 s on 16 vCPUs (AMD EPYC).", "r²SCAN+rVV10 single point on a slab in our DFT code, with a search for lower electronic states, 3 runs (184 to 186 atoms): 299 to 514 s each on 16 vCPUs (AMD EPYC, Intel Xeon).", "optB88-vdW single point on a slab in our DFT code, with a search for lower electronic states, 3 runs (184 to 186 atoms): 101 to 145 s each on 16 vCPUs (AMD EPYC).", "RPBE single point on a slab in our DFT code, with a search for lower electronic states, 3 runs (184 to 186 atoms): 121 to 128 s each on 16 vCPUs (AMD EPYC, Intel Xeon).", "rev-vdW-DF2 force constants of an adsorbate by finite differences in our DFT code (186 atoms): 830 s on 16 vCPUs (Intel Xeon).", "rev-vdW-DF2 relaxation with a molecule's height held in our DFT code, with the learned potential PET-MAD choosing the steps, 2 runs (186 atoms): 314 to 339 s each on 16 vCPUs (AMD EPYC)."]}